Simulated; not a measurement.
{"formula": "Zr2Co3Ge2", "space_group": "R3m", "property": "altermagnetism and spin splitting", "method": {"name": "r²SCAN", "program": "dft", "known_error": "Its classing of a given order agreed with a second analysis for all 137 antiferromagnets in our tests, so it is as sure as the calculated order and structure."}, "notes": ["In the calculated order, spins are opposed in 1/3 of the Co2–Co3 pairs at 2.90 Å and in 2/3 of the Co2–Co2 pairs at 4.20 Å. An element's sites are numbered as they come in the structure. The real crystal's pattern can be another.", "The remaining notes are on the crystal's structure and ground state.", "r²SCAN puts the magnetic metals Cr, Fe and Co too low in energy beside many of their compounds, so one that has been made can seem unstable, most of all where that element is among its competing phases.", "r²SCAN can give a metal moments that are too large, or that the real one lacks, and can choose the wrong order."], "caution": "The crystal's structure or ground state is in some doubt; see the notes after the results.", "values": {"is_altermagnet": false, "largest_spin_moment_within_a_sphere_μB": 1.34}, "structure": {"cell": {"a": 4.196, "c": 20.552}, "sites": [["Zr", "3a", 0, 0, 0], ["Zr", "3a", 0, 0, 0.4887], ["Co", "3a", 0, 0, 0.1227], ["Co", "3a", 0, 0, 0.6168], ["Co", "3a", 0, 0, 0.8721], ["Ge", "3a", 0, 0, 0.2471], ["Ge", "3a", 0, 0, 0.7434]], "relaxed_in": "r²SCAN", "starting_structure": "a calculated one from the Open Quantum Materials Database"}, "ground_state": {"method": "r²SCAN", "program": "dft", "energy_above_hull_meV_per_atom": 100, "magnetic_order": "antiferromagnetic"}, "notes_on_the_results": {"notes": ["It isn't an altermagnet, since a translation takes one spin's atoms to the other's, which makes the two spins' bands the same at every k-point. None of the orders that were searched is one.", "The remaining notes are on the crystal's structure and ground state.", "In its magnetic order, a distortion strains the crystal by up to 0.5% and shifts atoms by up to 0.03 Å, which is averaged out in the structure that is given."]}}